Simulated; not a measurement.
{"formula": "K5SbO4Br2", "space_group": "Amm2", "property": "refractive index and optical absorption", "method": {"name": "r²SCAN+rVV10 by independent particles, moved to HSE06's gap, without excitons, local fields, phonons or spin–orbit coupling", "program": "dft", "known_error": "In our tests on 54 crystals with direct gaps over 1.2 eV, it missed the refractive index measured below the gap by 3% on average, while Abbe numbers were about a quarter too high, and absorption near the edge was often only half the measured."}, "notes": ["If p, d or f levels of Sb form a band edge, spin–orbit coupling mixes them, which can brighten a weak or forbidden transition, though not one that parity forbids, and can shrink the spread between polarisations.", "The onsets share the error of HSE06's gap. In our tests on 31 oxides and halides of Zn, Cd, Ga, In, Ge, Sn or Sb, HSE06's gap was nearly always narrower than the measured one, by 0.55 eV on average.", "The remaining notes are on the crystal's structure and ground state.", "The gap in r²SCAN+rVV10 is typically 20 to 30% too narrow, by our tests."], "caution": "Some of these results are doubtful; see the notes after them.", "structure": {"cell": {"a": 8.468, "b": 10.263, "c": 6.572}, "sites": [["K", "2a", 0, 0, 0], ["K", "8f", 0.3, 0.1792, 0.347], ["Sb", "2b", 0.5, 0, 0.8619], ["O", "4c", 0.3231, 0, 0.0382], ["O", "4e", 0.5, 0.1476, 0.688], ["Br", "4d", 0, 0.182, 0.6181]], "relaxed_in": "r²SCAN+rVV10", "starting_structure": "a calculated one from the Alexandria database"}, "values": {"refractive_index_at_long_wavelengths": 1.65, "electronic_permittivity": 2.74, "refractive_index_at_589_nm": 1.68, "refractive_index_at_589_nm_by_polarisation": {"along a": 1.68, "along b": 1.68, "along c": 1.69}, "birefringence_at_long_wavelengths": 0.01, "birefringence_at_589_nm": 0.01, "abbe_number": 32, "onset_of_direct_absorption_at_1_per_μm_eV": 4.27, "onset_above_band_gap_eV": 0.63, "onset_of_direct_absorption_at_10_per_μm_eV": 5.15, "direct_absorption_at_589_nm_per_μm": 0, "efficiency_of_an_ideal_solar_cell_0.5_μm_thick_by_direct_absorption_percent": 0.1}, "ground_state": {"method": "r²SCAN+rVV10", "program": "dft", "energy_above_hull_meV_per_atom": 83, "magnetic_order": "none"}, "notes_on_the_results": {"notes": ["Every transition is moved up by 0.83 eV, which makes the least direct gap 3.82 eV, as in HSE06. The band gap in HSE06 is 3.64 eV, and without phonons nothing is absorbed between the two.", "The transition across r²SCAN+rVV10's least direct gap, at Γ, is weak: its Kane energy 2|p|²/m is 0.31 eV, as a mean over polarisations (0.00 along a, 0.00 along b and 0.92 along c). The first transition at that point whose mean Kane energy is 1 eV or more lies 1.01 eV higher.", "Direct absorption that is under 1 per μm, but can still matter in a thick piece, begins at the least direct gap of 3.82 eV.", "Some polarisation reaches 1 per μm at 3.86 eV, and at 4.41 eV all of them do, a spread of 0.56 eV. By axis, it is first reached at 4.41 eV along a, 4.26 eV along b and 3.86 eV along c. In between, the strongest absorption falls back to 1.6 per μm, at 4.30 eV.", "Up to 11 eV, the mean ε₂, smoothed by 0.1 eV, has peaks of 1.7 at 5.9 eV, 3.3 at 8.9 eV and 3.3 at 10.3 eV.", "Spin–orbit coupling, which is left out, narrows the least direct gap by 0.06 eV, and may move the onsets by as much."]}, "run_times": {"this_property": ["HSE06 single point with band energies (12 atoms, 45 k-points, bands at 5 k-points): 15 s on 16 vCPUs (Intel Xeon).", "r²SCAN+rVV10 single point with independent-particle optics (12 atoms, 60 k-points, 30-point k-mesh for the optics, 102 bands, k·p interpolation between the k-points): 34 s on 4 vCPUs (AMD EPYC).", "r²SCAN+rVV10 single point with independent-particle optics (12 atoms, 60 k-points, 1 k-point for the optics, 24 empty bands): 23 s on 4 vCPUs (AMD EPYC).", "Together these used 7.8 vCPU-minutes."]}}